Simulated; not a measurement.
{"formula": "AgSb2TeS3", "space_group": "R-3m", "property": "electric field gradients and quadrupole couplings", "method": {"name": "r²SCAN+rVV10", "program": "dft", "known_error": "In our tests on 74 crystals, 83 quadrupole couplings of various elements lay typically 10% from the measured ones, and within 25% four times in five, though small ones can be far off."}, "notes": ["The gradients are for atoms at rest. Vzz is the tensor's principal value of largest size. A coupling is the size of eQVzz/h, for the isotope's tabulated quadrupole moment Q (Stone, IAEA, INDC(NDS)-0833, 2021). A site's number counts its element's sites in the structure's order.", "Spin–orbit coupling is left out, which can move the gradients at and beside Sb and Te. In our tests it moved some heavy elements' by next to nothing, and Bi's in Bi₂Se₃ by over half."], "caution": "Some of these results are doubtful; see the notes after them.", "structure": {"cell": {"a": 7.933, "c": 19.776}, "sites": [["Ag", "6c", 0, 0, 0.4146], ["Sb", "3a", 0, 0, 0], ["Sb", "9d", 0.5, 0, 0.5], ["Te", "6c", 0, 0, 0.2649], ["S", "18h", 0.155, 0.845, 0.0891]], "relaxed_in": "r²SCAN+rVV10", "starting_structure": "a calculated one from the Alexandria database"}, "values": {"sites": {"Ag": {"Vzz_1e21_V_per_m2": 12.9, "asymmetry": 0.0}, "Sb1": {"Vzz_1e21_V_per_m2": -1.61, "asymmetry": 0.0, "Vzz_axis": "along c", "isotope": "121Sb", "quadrupole_coupling_size_MHz": 21.1, "highest_NQR_line_MHz": 6.33}, "Sb2": {"Vzz_1e21_V_per_m2": -10.0, "asymmetry": 0.06, "Vzz_axis": "towards a neighbouring Te", "isotope": "121Sb", "quadrupole_coupling_size_MHz": 131, "highest_NQR_line_MHz": 39.3}, "Te": {"Vzz_1e21_V_per_m2": 14.9, "asymmetry": 0.0}, "S": {"Vzz_1e21_V_per_m2": 1.12, "asymmetry": 0.65, "isotope": "33S", "quadrupole_coupling_size_MHz": 1.88, "highest_NQR_line_MHz": 1.0}}}, "ground_state": {"method": "r²SCAN+rVV10", "program": "dft", "energy_above_hull_meV_per_atom": 86, "magnetic_order": "none"}, "notes_on_the_results": {"notes": ["By Löwdin's projections, Sb1's p orbital along the axis of Vzz holds 0.75 electrons, and the two across it 0.74 each on average; Sb2's p orbital along the axis of Vzz holds 0.91 electrons, and the two across it 0.78 each on average. These counts move charge from anions to cations, so they compare only between sites with like neighbours, and to about 0.03 electron. In our tests an imbalance of under 0.2 electron followed the gradient poorly.", "At Ag, Te and S, a coarser mesh of k-points may change the gradient by up to a quarter, or by 0.04 × 10²¹ V/m² where it is small."]}, "run_times": {"this_property": ["r²SCAN+rVV10 single point with electric field gradients, 2 runs (14 atoms): 14 s (320 k-points) and 15 s (8×8×8 k-mesh) on 16 vCPUs (AMD EPYC).", "r²SCAN+rVV10 single point (14 atoms, 320 k-points): 19 s on 16 vCPUs (AMD EPYC).", "Together these used 13 vCPU-minutes."]}}